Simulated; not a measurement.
{"formula": "LaGaZrO5", "space_group": "C2/c", "property": "band gap", "method": {"name": "HSE06, without phonons or spin–orbit coupling, but for the values that name the coupling", "program": "dft"}, "notes": ["HSE06's band edges were sought on its k-mesh, at points where the ground state's bands lie at or near their edges, and where its own levels pointed to a narrower gap. So a place that symmetry doesn't fix is usually taken from those bands, and is only rough.", "Coordinates of k are in the reciprocal axes of the conventional cell."], "structure": {"cell": {"a": 6.886, "b": 9.394, "c": 7.479, "beta": 112.22}, "sites": [["La", "4e", 0, 0.3339, 0.25], ["Ga", "4e", 0, 0.6803, 0.25], ["Zr", "4a", 0, 0, 0], ["O", "4e", 0, 0.0851, 0.25], ["O", "8f", 0.111, 0.2068, 0.6109], ["O", "8f", 0.1817, 0.4455, 0.9234]], "relaxed_in": "r²SCAN", "starting_structure": "a calculated one from the Alexandria database"}, "values": {"band_gap_eV": 5.87, "gap_type": "indirect", "valence_top_at": "near k = (0.29, 0, −0.22)", "conduction_bottom_at": "Γ", "least_direct_gap_eV": 5.93, "least_direct_gap_at": "Γ", "band_gap_with_spin_orbit_eV": 5.87}, "ground_state": {"method": "r²SCAN", "program": "dft", "energy_above_hull_meV_per_atom": 33, "band_gap_eV": 4.8, "magnetic_order": "none"}, "notes_on_the_results": {"notes": ["At their nearest, the two edges' k-points lie 0.28 Å⁻¹ apart.", "Spin–orbit coupling doesn't change the gap in r²SCAN on this structure, and so is taken not to change HSE06's."], "on_the_method": {"known_error": "In our tests on crystals other than halides to which it gave 4 to 6 eV, HSE06 missed 14 measured band gaps by 0.4 eV on average, nearly always too narrow, and 28 edges of absorption by as much, either way."}}, "run_times": {"this_property": ["HSE06 single point with band energies (16 atoms, 24 k-points, bands at 3 k-points): 20 s on 16 vCPUs (AMD EPYC).", "r²SCAN+SOC single point with band energies (16 atoms, 45 k-points, with a search for the band edges over many further k-points): 34 s on 16 vCPUs (AMD EPYC).", "Together these used 14 vCPU-minutes.", "Of these, the runs added for a study of the band edges with spin–orbit coupling (methods run: r²SCAN+SOC) used 9.1 vCPU-minutes.", "A calculation may also rest on runs that weren't added for it."]}}